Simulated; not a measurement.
{"formula": "Ca2Sn2Bi3", "space_group": "C2/m", "property": "relaxed structure and formation energy", "method": {"name": "r²SCAN+rVV10", "program": "dft"}, "notes": ["A learned potential took the relaxation's first steps, and DFT finished it. No distortion of lower symmetry was looked for, except any that an order of spins or orbitals brings, so the crystal may be unstable against one.", "The values with spin–orbit coupling rest on a further run, with no atom moved. All the others leave it out.", "The hull is built from a list of measured and predicted phases of these elements, in the same method. Most of those were relaxed by a learned potential and then loosely by DFT, which in a few left the potential's cell as it was.", "Without spin–orbit coupling, which lowers free atoms of Tl, Pb, Bi and Po, the cohesive energy is too high.", "The states at the Fermi level are averaged over about 0.1 eV.", "A label such as Bi1 counts that element's sites, in the structure's order.", "The formation energy is relative to fcc Ca, grey Sn and rhombohedral Bi.", "Our list of phases has no other structure of this formula, so none was compared."], "values": {"formation_energy_eV_per_atom": -0.466, "energy_above_hull_meV_per_atom": 77, "cohesive_energy_eV_per_atom": 3.18, "band_gap_eV": 0.0, "states_at_fermi_level_per_eV_per_atom": 0.24, "unenhanced_sommerfeld_coefficient_mJ_per_K2_per_mol_of_atoms": 0.57, "density_g_per_cm3": 6.94, "volume_Å3_per_atom": 32.27, "magnetic_order": "none", "formation_energy_with_spin_orbit_eV_per_atom": -0.457, "band_gap_with_spin_orbit_eV": 0.0, "states_at_fermi_level_with_spin_orbit_per_eV_per_atom": 0.27, "dimensions_of_bonding": 3, "is_polar": false, "nearest_neighbours_Å": {"Sn–Sn": 2.89, "Sn–Bi": 2.91, "Ca–Bi": 3.3}, "neighbours": {"Ca": "6 Bi at 3.30 to 3.54 Å and 3 Sn (2 at 3.31 and 1 at 3.57 Å)", "Sn": "2 Sn at 2.89 Å, 1 Bi at 2.91 Å and 3 Ca (2 at 3.31 and 1 at 3.57 Å)", "Bi1": "4 Ca at 3.30 Å and 4 Bi at 3.31 Å", "Bi2": "1 Sn at 2.91 Å, 2 Bi at 3.31 Å and 4 Ca (2 at 3.33, 1 at 3.39 and 1 at 3.54 Å)"}, "lowest_mixture_of_other_formulas": [{"formula": "CaBi2", "space_group": "Cmcm", "share_of_atoms": 0.464, "formation_energy_eV_per_atom": -0.641, "structure_is_from": "the Materials Project"}, {"formula": "Sn", "share_of_atoms": 0.286}, {"formula": "Ca11Bi10", "space_group": "I4/mmm", "share_of_atoms": 0.25, "formation_energy_eV_per_atom": -0.98, "structure_is_from": "the Materials Project"}], "energy_above_that_mixture_meV_per_atom": 77}, "structure": {"cell": {"a": 12.053, "b": 4.439, "c": 9.923, "beta": 121.68}, "sites": [["Ca", "4i", 0.2657, 0, 0.8039], ["Sn", "4i", 0.3181, 0, 0.4817], ["Bi", "2a", 0, 0, 0], ["Bi", "4i", 0.4447, 0, 0.2057]], "relaxed_in": "r²SCAN+rVV10", "before_relaxation": {"source": "a calculated one from the Alexandria database", "space_group": "C2/m", "cell": {"a": 12.146, "b": 4.503, "c": 9.958, "beta": 120.84}, "sites": [["Ca", "4i", 0.2688, 0, 0.8078], ["Sn", "4i", 0.3171, 0, 0.4773], ["Bi", "2a", 0, 0, 0], ["Bi", "4i", 0.4455, 0, 0.21]]}}, "notes_on_the_results": {"notes": ["No moments survive from a start with parallel spins."], "on_the_method": {"known_error": "On compounds with a large volume per atom in our tests, it missed measured formation enthalpies by 0.06 eV per atom and volumes by 1.7% on average. Its competing phases and elements may have used any of our builds. Put on one zero, their energies agreed within 0.13 meV per atom in nine of ten, but about one magnetic run in fifty ended in another state."}}, "run_times": {"relaxation_and_ground_state": ["The learned potential PET-MAD, first guess at the structure, which DFT may not use (7 atoms): 12 s on 4 vCPUs (Intel Xeon).", "r²SCAN+rVV10 single point, 2 runs (7 atoms): 9 s (180 k-points, light settings) and 14 s (50 k-points, spin-polarised) on 4 vCPUs (Intel Xeon).", "r²SCAN+rVV10 single point, 2 runs (7 atoms): 9 s (180 k-points, spin-polarised, light settings) and 11 s (432 k-points) on 16 vCPUs (AMD EPYC).", "r²SCAN+rVV10 relaxation (7 atoms, 180 k-points, 8 steps): 19 s on 16 vCPUs (AMD EPYC).", "r²SCAN+rVV10 single point with band energies (7 atoms, 240 k-points, bands at 284 k-points): 11 s on 16 vCPUs (AMD EPYC).", "r²SCAN+rVV10 single point with density of states (7 atoms, 108 k-points, 864-point k-mesh for the density of states): 6 s on 16 vCPUs (AMD EPYC).", "r²SCAN+rVV10+SOC single point with density of states (7 atoms, 108 k-points, 864-point k-mesh for the density of states): 37 s on 16 vCPUs (AMD EPYC).", "Together these used 27 vCPU-minutes."]}}